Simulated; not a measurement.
{"formula": "CaCo2Ga3", "space_group": "Cmcm", "property": "surface energy and work function", "of": {"face": "(0 0 1)", "termination": "half a plane of Co, with CaGa3 at 1.24 Å beneath it as cut"}, "method": {"name": "r²SCAN on a slab", "program": "dft", "known_error": "In our r²SCAN tests on four faces of Fe and Ni, work functions were 0.25 to 1.0 eV too low, and Fe's mean surface energy matched measurement; other magnets' are untested."}, "notes": ["The slab was started in the crystal's magnetic order, and no other was tried at the face.", "The surface stress is rough: in our test on one face of a metal, it went from 0.8 to 1.9 N/m with the mesh and the thickness.", "The moments are sizes, for each element's outermost atoms, however deep those lie. Each is within a sphere whose radius is about 0.4 of its atom's shortest bond, so a change in that bond at the face changes the value by that alone.", "The cut leaves half of one plane on each side, and a face that ends in a whole plane can have very different values.", "The cut breaks 15.1 Ca–Ga (3.15 to 3.35 Å), 15.1 Co–Ga (2.40 to 2.54 Å), 7.6 Ga–Ga (2.64 to 2.75 Å), 5.0 Ca–Co (3.34 Å), 5.0 Co–Co (2.47 Å) and 2.5 Ca–Ca (3.62 Å) bonds per nm², for the two new faces together.", "The slab is bare and stoichiometric. A learned potential (PET-OMat) chose its cut and starting positions, from which r²SCAN relaxed it. A reconstruction may have been missed, and no other thickness was tried.", "The remaining notes are on the crystal's structure and ground state.", "r²SCAN puts the magnetic metals Cr, Fe and Co too low in energy beside many of their compounds, so one that has been made can seem unstable, most of all where that element is among its competing phases.", "r²SCAN can give a metal moments that are too large, or that the real one lacks, and can choose the wrong order."], "values": {"surface_energy_J_per_m2": 1.48, "work_function_eV": 3.57, "tensile_surface_stress_averaged_over_directions_N_per_m": 1.1, "outer_atoms_move_out_from_slab_middle_A": {"Co": -0.32}, "moment_within_spheres_of_topmost_atoms_μB": {"Co": 1.69}, "their_moment_within_spheres_in_the_crystal_μB": {"Co": 1.46}}, "structure": {"cell": {"a": 9.813, "b": 8.093, "c": 4.949}, "sites": [["Ca", "4c", 0, 0.1635, 0.25], ["Co", "8e", 0.2862, 0, 0], ["Ga", "4c", 0, 0.5574, 0.25], ["Ga", "8g", 0.1922, 0.7724, 0.25]], "relaxed_in": "r²SCAN", "starting_structure": "a calculated one from the Materials Project", "slab": {"atoms": 72, "thickness_A": 14.8, "surface_cell": {"a": 8.09, "b": 9.81, "gamma": 90.0}}}, "ground_state": {"method": "r²SCAN", "program": "dft", "energy_above_hull_meV_per_atom": 25, "magnetic_order": "antiferromagnetic"}, "notes_on_the_results": {"notes": ["Another cut of this face gives 1.52 J/m², as the mean of its two sides."]}, "run_times": {"this_property": ["The learned potential PET-OMat, first guess at the structure, which DFT may not use (24 atoms): 13 s on 4 vCPUs (AMD EPYC).", "The learned potential PET-OMat, screening and relaxations of candidate slabs, 4 runs: from 10 s (at most 101 atoms) to 6.1 min (at most 96 atoms, 9 faces) on 16 vCPUs (AMD EPYC), summing to 10 min.", "r²SCAN relaxation in a fixed cell, 6 runs (spin-polarised, cell with vacuum): from 1.7 min (48 atoms, 24 k-points, 5 steps) to 5.0 min (72 atoms, 20 k-points, 7 steps) on 16 vCPUs (AMD EPYC), summing to 21 min.", "r²SCAN single point, 9 runs (spin-polarised): from 73 s (24 atoms, 539 k-points) to 6.0 min (72 atoms, 42 k-points, cell with vacuum) on 16 vCPUs (AMD EPYC), summing to 30 min.", "Together these used 16 vCPU-hours.", "These runs were for 6 cuts of its faces together."]}}